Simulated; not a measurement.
{"series": "Wet etching by water, with 3 further water molecules: Si–NH₂, with NH₂ or F on the centre", "what_changes": "the number of F groups on the centre", "about": "These values are gathered from the members' own records, and the series may have further members that aren't given here. A pair of members is compared in the methods that have both. The methods disagree on it if two put it in opposite orders, each by more than any stated margin, and it's otherwise too close to tell if one is within that margin. Signs are counted likewise. A percentage is null where the mean size is within the margin. Agreement between methods doesn't show that they're right.", "quantities": [{"quantity": "the free-energy barrier at 25 °C, in kJ/mol, as the largest rise from the separate reactants, their complex or an intermediate", "methods_and_checks": ["Each cluster is a free molecule, whose name gives the bond that breaks after a dash, or as atoms 1 and 2 of its SMILES, and one step's rate isn't a film's etch rate. The functionals' values are def2-TZVPD single points by PySCF 2.15.1, in SMD water unless another continuum is named, on B3LYP-D4's structures, which a learned potential proposed, and with B3LYP-D4's vibrations. Any CCSD(T) is Psi4 1.11's DLPNO, with MP2's correction to the basis limit and ωB97M-V's solvation. The separate reactants are the cluster alone, and the etchant with its waters, each at 1 mol/L but for water, which is pure. Every method's barrier is along the path whose top is the lowest found by ωB97M-V, though it may start from a minimum beside that path, and every method's highest free energy is on that same path, which needn't be the lowest by the other methods. These calculations missed their check against measurements. ωB97M-V's barriers are 13 kJ/mol (17%) off on average for molecules in water, and order 49 of 53 clearly different pairs rightly, but its differences are about as far off as the measured ones are large. Against films' etch rates it's 27 kJ/mol (30%) off for Si, Ge and their compounds, and 44 (54%) too low for metals' oxides. It orders only 24 of 35 clear pairs of films rightly, and wrongly makes nitride faster than silica in dilute HF, and Ge slower than Si in H₂O₂."], "members": [{"member": "Si(NH₂)₃–NH₂", "note": "Associative.", "ωB97M-V": 74.8, "PBE0-D3(BJ)": 69.7, "r²SCAN-D4": 62.8, "LC-ωPBE-D3(BJ)": 72.1, "CCSD(T)": 83.5, "ωB97M-V in C-PCM": 78.3}, {"member": "Si(NH₂)₂F–NH₂", "note": "Associative.", "ωB97M-V": 67.4, "PBE0-D3(BJ)": 52.3, "r²SCAN-D4": 41.9, "LC-ωPBE-D3(BJ)": 60.6, "CCSD(T)": 76.4, "ωB97M-V in C-PCM": 71.3}, {"member": "Si(NH₂)F₂–NH₂", "note": "Associative.", "ωB97M-V": 41.2, "PBE0-D3(BJ)": 34.5, "r²SCAN-D4": 27.6, "LC-ωPBE-D3(BJ)": 38.8, "CCSD(T)": 49.7, "ωB97M-V in C-PCM": 48.1}, {"member": "SiF₃–NH₂", "note": "Associative.", "ωB97M-V": 36.2, "PBE0-D3(BJ)": 39.6, "r²SCAN-D4": 35.5, "LC-ωPBE-D3(BJ)": 44.5, "CCSD(T)": 35.9, "ωB97M-V in C-PCM": 34.7}], "agreement": {"margin": 4.0, "all methods": {"on_each_member's_sign": {"agree": 4, "disagree": 0}, "on_each_pair's_order": {"agree": 5, "disagree": 1}}, "PBE0-D3(BJ) against ωB97M-V": {"on_each_member's_sign": {"agree": 4, "disagree": 0}, "on_each_pair's_order": {"agree": 5, "disagree": 1}, "mean_difference": -5.88, "mean_absolute_difference_as_percent_of_the_mean_size": 13.8, "mean_absolute_difference_in_changes_between_members_as_percent_of_their_mean_size": 40.2}, "r²SCAN-D4 against ωB97M-V": {"on_each_member's_sign": {"agree": 4, "disagree": 0}, "on_each_pair's_order": {"agree": 5, "disagree": 1}, "mean_difference": -13.0, "mean_absolute_difference_as_percent_of_the_mean_size": 23.6, "mean_absolute_difference_in_changes_between_members_as_percent_of_their_mean_size": 53.5}, "LC-ωPBE-D3(BJ) against ωB97M-V": {"on_each_member's_sign": {"agree": 4, "disagree": 0}, "on_each_pair's_order": {"agree": 5, "disagree": 1}, "mean_difference": -0.9, "mean_absolute_difference_as_percent_of_the_mean_size": 9.2, "mean_absolute_difference_in_changes_between_members_as_percent_of_their_mean_size": 32.1}, "CCSD(T) against ωB97M-V": {"on_each_member's_sign": {"agree": 4, "disagree": 0}, "on_each_pair's_order": {"agree": 6, "disagree": 0}, "mean_difference": 6.47, "mean_absolute_difference_as_percent_of_the_mean_size": 12.1, "mean_absolute_difference_in_changes_between_members_as_percent_of_their_mean_size": 19.8}, "ωB97M-V in C-PCM against ωB97M-V": {"on_each_member's_sign": {"agree": 4, "disagree": 0}, "on_each_pair's_order": {"agree": 6, "disagree": 0}, "mean_difference": 3.2, "mean_absolute_difference_as_percent_of_the_mean_size": 7.2, "mean_absolute_difference_in_changes_between_members_as_percent_of_their_mean_size": 18.0}}}, {"quantity": "the path's highest free energy above the separate reactants at 25 °C, in kJ/mol", "methods_and_checks": ["Each cluster is a free molecule, whose name gives the bond that breaks after a dash, or as atoms 1 and 2 of its SMILES, and one step's rate isn't a film's etch rate. The functionals' values are def2-TZVPD single points by PySCF 2.15.1, in SMD water unless another continuum is named, on B3LYP-D4's structures, which a learned potential proposed, and with B3LYP-D4's vibrations. Any CCSD(T) is Psi4 1.11's DLPNO, with MP2's correction to the basis limit and ωB97M-V's solvation. The separate reactants are the cluster alone, and the etchant with its waters, each at 1 mol/L but for water, which is pure. Every method's barrier is along the path whose top is the lowest found by ωB97M-V, though it may start from a minimum beside that path, and every method's highest free energy is on that same path, which needn't be the lowest by the other methods. These calculations missed their check against measurements. ωB97M-V's barriers are 13 kJ/mol (17%) off on average for molecules in water, and order 49 of 53 clearly different pairs rightly, but its differences are about as far off as the measured ones are large. Against films' etch rates it's 27 kJ/mol (30%) off for Si, Ge and their compounds, and 44 (54%) too low for metals' oxides. It orders only 24 of 35 clear pairs of films rightly, and wrongly makes nitride faster than silica in dilute HF, and Ge slower than Si in H₂O₂."], "members": [{"member": "Si(NH₂)₃–NH₂", "ωB97M-V": 74.8, "PBE0-D3(BJ)": 69.7, "r²SCAN-D4": 62.8, "LC-ωPBE-D3(BJ)": 72.1, "CCSD(T)": 83.5, "ωB97M-V in C-PCM": 78.3}, {"member": "Si(NH₂)₂F–NH₂", "ωB97M-V": 67.4, "PBE0-D3(BJ)": 52.3, "r²SCAN-D4": 41.9, "LC-ωPBE-D3(BJ)": 60.6, "CCSD(T)": 76.4, "ωB97M-V in C-PCM": 71.3}, {"member": "Si(NH₂)F₂–NH₂", "ωB97M-V": 41.2, "PBE0-D3(BJ)": 34.5, "r²SCAN-D4": 27.6, "LC-ωPBE-D3(BJ)": 38.8, "CCSD(T)": 49.7, "ωB97M-V in C-PCM": 48.1}, {"member": "SiF₃–NH₂", "ωB97M-V": 21.4, "PBE0-D3(BJ)": 22.1, "r²SCAN-D4": 19.0, "LC-ωPBE-D3(BJ)": 22.5, "CCSD(T)": 26.9, "ωB97M-V in C-PCM": 29.2}], "agreement": {"margin": 4.0, "all methods": {"on_each_member's_sign": {"agree": 4, "disagree": 0}, "on_each_pair's_order": {"agree": 6, "disagree": 0}}, "PBE0-D3(BJ) against ωB97M-V": {"on_each_member's_sign": {"agree": 4, "disagree": 0}, "on_each_pair's_order": {"agree": 6, "disagree": 0}, "mean_difference": -6.55, "mean_absolute_difference_as_percent_of_the_mean_size": 13.5, "mean_absolute_difference_in_changes_between_members_as_percent_of_their_mean_size": 26.3}, "r²SCAN-D4 against ωB97M-V": {"on_each_member's_sign": {"agree": 4, "disagree": 0}, "on_each_pair's_order": {"agree": 6, "disagree": 0}, "mean_difference": -13.4, "mean_absolute_difference_as_percent_of_the_mean_size": 26.1, "mean_absolute_difference_in_changes_between_members_as_percent_of_their_mean_size": 38.0}, "LC-ωPBE-D3(BJ) against ωB97M-V": {"on_each_member's_sign": {"agree": 4, "disagree": 0}, "on_each_pair's_order": {"agree": 6, "disagree": 0}, "mean_difference": -2.7, "mean_absolute_difference_as_percent_of_the_mean_size": 6.3, "mean_absolute_difference_in_changes_between_members_as_percent_of_their_mean_size": 12.9}, "CCSD(T) against ωB97M-V": {"on_each_member's_sign": {"agree": 4, "disagree": 0}, "on_each_pair's_order": {"agree": 6, "disagree": 0}, "mean_difference": 7.93, "mean_absolute_difference_as_percent_of_the_mean_size": 15.5, "mean_absolute_difference_in_changes_between_members_as_percent_of_their_mean_size": 5.7}, "ωB97M-V in C-PCM against ωB97M-V": {"on_each_member's_sign": {"agree": 4, "disagree": 0}, "on_each_pair's_order": {"agree": 6, "disagree": 0}, "mean_difference": 5.52, "mean_absolute_difference_as_percent_of_the_mean_size": 10.8, "mean_absolute_difference_in_changes_between_members_as_percent_of_their_mean_size": 8.5}}}, {"quantity": "the free energy of the whole reaction with the neutral reagent, between separate molecules with no explicit water at 25 °C, in kJ/mol", "methods_and_checks": ["Each cluster is a free molecule, whose name gives the bond that breaks after a dash, or as atoms 1 and 2 of its SMILES, and one step's rate isn't a film's etch rate. The functionals' values are def2-TZVPD single points by PySCF 2.15.1, in SMD water unless another continuum is named, on B3LYP-D4's structures, which a learned potential proposed, and with B3LYP-D4's vibrations. Any CCSD(T) is Psi4 1.11's DLPNO, with MP2's correction to the basis limit and ωB97M-V's solvation. The separate reactants are the cluster alone, and the etchant with its waters, each at 1 mol/L but for water, which is pure.", "Against eight measured equilibria, ωB97M-V's net reactions are 28 kJ/mol (109%) too favourable for the four in which HF replaces a borate's OH, and 6 (47%) off on average for the rest."], "members": [{"member": "Si(NH₂)₃–NH₂", "ωB97M-V": -51.2, "PBE0-D3(BJ)": -48.8, "r²SCAN-D4": -53.6, "LC-ωPBE-D3(BJ)": -48.7, "CCSD(T)": -50.5, "ωB97M-V in C-PCM": -54.9}, {"member": "Si(NH₂)₂F–NH₂", "ωB97M-V": -47.5, "PBE0-D3(BJ)": -45.3, "r²SCAN-D4": -50.7, "LC-ωPBE-D3(BJ)": -44.5, "CCSD(T)": -47.9, "ωB97M-V in C-PCM": -52.4}, {"member": "Si(NH₂)F₂–NH₂", "ωB97M-V": -37.9, "PBE0-D3(BJ)": -35.7, "r²SCAN-D4": -40.7, "LC-ωPBE-D3(BJ)": -34.4, "CCSD(T)": -38.5, "ωB97M-V in C-PCM": -43.6}, {"member": "SiF₃–NH₂", "ωB97M-V": -31.1, "PBE0-D3(BJ)": -29.2, "r²SCAN-D4": -34.6, "LC-ωPBE-D3(BJ)": -27.1, "CCSD(T)": -33.2, "ωB97M-V in C-PCM": -37.5}], "agreement": {"margin": 4.0, "all methods": {"on_each_member's_sign": {"agree": 4, "disagree": 0}, "on_each_pair's_order": {"agree": 5, "disagree": 0, "too_close_to_tell": 1}}, "PBE0-D3(BJ) against ωB97M-V": {"on_each_member's_sign": {"agree": 4, "disagree": 0}, "on_each_pair's_order": {"agree": 5, "disagree": 0, "too_close_to_tell": 1}, "mean_difference": 2.18, "mean_absolute_difference_as_percent_of_the_mean_size": 5.2, "mean_absolute_difference_in_changes_between_members_as_percent_of_their_mean_size": 2.1}, "r²SCAN-D4 against ωB97M-V": {"on_each_member's_sign": {"agree": 4, "disagree": 0}, "on_each_pair's_order": {"agree": 5, "disagree": 0, "too_close_to_tell": 1}, "mean_difference": -2.98, "mean_absolute_difference_as_percent_of_the_mean_size": 7.1, "mean_absolute_difference_in_changes_between_members_as_percent_of_their_mean_size": 5.3}, "LC-ωPBE-D3(BJ) against ωB97M-V": {"on_each_member's_sign": {"agree": 4, "disagree": 0}, "on_each_pair's_order": {"agree": 5, "disagree": 0, "too_close_to_tell": 1}, "mean_difference": 3.25, "mean_absolute_difference_as_percent_of_the_mean_size": 7.8, "mean_absolute_difference_in_changes_between_members_as_percent_of_their_mean_size": 7.2}, "CCSD(T) against ωB97M-V": {"on_each_member's_sign": {"agree": 4, "disagree": 0}, "on_each_pair's_order": {"agree": 5, "disagree": 0, "too_close_to_tell": 1}, "mean_difference": -0.6, "mean_absolute_difference_as_percent_of_the_mean_size": 2.3, "mean_absolute_difference_in_changes_between_members_as_percent_of_their_mean_size": 12.3}, "ωB97M-V in C-PCM against ωB97M-V": {"on_each_member's_sign": {"agree": 4, "disagree": 0}, "on_each_pair's_order": {"agree": 5, "disagree": 0, "too_close_to_tell": 1}, "mean_difference": -5.17, "mean_absolute_difference_as_percent_of_the_mean_size": 12.3, "mean_absolute_difference_in_changes_between_members_as_percent_of_their_mean_size": 12.7}}}]}